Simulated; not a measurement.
{"formula": "Eu3(BO3)2", "space_group": "C2/c", "property": "magnetic ground state among collinear orders", "method": {"name": "r²SCAN", "program": "dft", "known_error": "On compounds whose moments are Eu's in our tests, it told rightly whether a magnet has a net moment or is an antiferromagnet in 40 of 65, gave a net moment to 25 of the 51 antiferromagnets, and gave moments to all 6 that have no magnetic order. Its competing phases and elements may have used one too. Put on one zero, their energies agreed within 0.13 meV per atom in nine of ten, but about one magnetic run in fifty ended in another state."}, "notes": ["The moments are spins alone, and a site's is that within a sphere whose radius is about 0.4 of its atom's shortest bond.", "A label such as Eu2 counts that element's sites, in the structure's order.", "r²SCAN can make the volume of a compound of divalent Eu 5% too small.", "r²SCAN puts europium's filled 4f states too high, so the real gap may be much wider than r²SCAN's."], "caution": "Some of these results are doubtful; see the notes after them.", "values": {"magnetic_order": "ferromagnetic", "kind_of_order_is_decided_in_this_method": true, "net_moment_μB_per_formula_unit": 21.0, "magnetisation_T": 1.65, "site_moments_μB": {"Eu2": 6.7, "Eu1": 6.74}, "list_of_orders": [{"order": "parallel spins", "energy_meV_per_magnetic_atom": 0}, {"order": "spins opposed in 1/4 of the Eu–Eu pairs at 3.58 Å, half at 4.15 Å and 1/3 at 5.07 Å", "energy_meV_per_magnetic_atom": 6.6}, {"order": "spins opposed in 1/3 of the Eu–Eu pairs at 3.58 Å, none at 4.15 Å and 2/3 at 5.07 Å", "energy_meV_per_magnetic_atom": 7.5}, {"order": "spins opposed in 1/3 of the Eu–Eu pairs at 3.58 Å, 2/3 at 4.15 Å and 2/3 at 5.07 Å", "energy_meV_per_magnetic_atom": 9.4}]}, "structure": {"cell": {"a": 9.663, "b": 9.057, "c": 6.851, "beta": 99.03}, "sites": [["Eu", "4e", 0, 0.1155, 0.25], ["Eu", "8f", 0.187, 0.4381, 0.0669], ["B", "8f", 0.1375, 0.2432, 0.6261], ["O", "8f", 0.0461, 0.3267, 0.4952], ["O", "8f", 0.1374, 0.0905, 0.6127], ["O", "8f", 0.2353, 0.3124, 0.7663]], "relaxed_in": "r²SCAN", "starting_structure": "a measured one from the Crystallography Open Database"}, "ground_state": {"method": "r²SCAN", "program": "dft", "energy_above_hull_meV_per_atom": 2}, "notes_on_the_results": {"notes": ["By their coarse meshes of k-points, the list's energies can be several meV off.", "The crystal's relaxation began in space group R-3c with 22 atoms in the primitive cell, and didn't keep that symmetry.", "One compound that might be among its lowest competing phases, Eu₁₂O₃(BO₃)₈ (structure by analogy, space group P-62m, with 47 atoms in its primitive cell), went uncalculated, so the energy above the hull may be too low.", "Going by its formulas, the lowest mixture of competing phases holds more trivalent Eu than the crystal does. r²SCAN binds that ion too weakly, and so puts the crystal too low against that mixture.", "The pairs that O bridges at over 140° are Eu–O–Eu at 4.81 to 5.23 Å (143 to 172°).", "This is the lowest state found from ten collinear starts. The list's distances and energies, per Eu, are from rougher runs with fewer k-points, on the structure to which parallel spins first relaxed. With the two compared states relaxed and with the full k-points, the best other state lies 5.0 meV per Eu higher. The list leaves out further states, from +11.7 up.", "Parallel spins gain 7.7 meV per Eu by a distortion that changes the crystal's symmetry, to which an opposed order led, and the comparison allows for that."]}}